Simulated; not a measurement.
{"formula": "Cu3Se2F2", "space_group": "P2_1/c", "property": "orbital make-up of the electronic states", "method": {"name": "r²SCAN, with Löwdin's projections of the states", "program": "our DFT code", "known_error": "In our tests on 61 crystals, our DFT code and VASP agreed within 0.05 eV on a centre and 1 point on a share nine times in ten, but another choice of orbitals often changes a share by 10 to 60% of itself, and typically moves a centre by 0.1 eV, or by 0.3 for an early metal's d and 0.7 for a metal's p."}, "notes": ["Our DFT code projects the states on free atoms' orbitals, made orthogonal by Löwdin's method, and our own script averages over energy, so counts and shares are approximate.", "A shell's centre is the mean energy of the middle 80% of its filled states, over all its element's atoms, and its marks are the means around their 10% and 90% points. Its count includes its share of the bonds, so a formally empty shell has one too.", "What a shell has below the lowest energy that is counted, as in the 2s bands of N, O and F, is left out, so its count can be short.", "Energies are from the Fermi level, and states are counted down to −12 eV. A shell may have gaps between its marks, so its centre is a mean and needn't be a level. Weight in a distant band can pull a mark far out, and the centre too.", "Densities of states are of both spins, and are converged to about 5%, except beside narrow peaks and in dips. Those at the Fermi level are averaged over about 0.1 eV, so beside a steep edge they take in its tail.", "The rest of the states lies in shells that aren't named, such as most elements' outer s, or in no orbital, as between the atoms. Most metals' empty p shells aren't projected on, so their neighbours' counts and shares take in part of that weight.", "These states are calculated without spin–orbit coupling, which would split Se 4p.", "The remaining notes are on the crystal's structure and ground state.", "r²SCAN can give a metal moments that are too large, or that the real one lacks, and can choose the wrong order."], "caution": "The crystal's structure or ground state is in some doubt; see the notes after the results.", "values": {"filled_shells": {"Cu 3d": {"electrons_per_atom": 9.5, "centre_eV": -2.5, "lower_mark_eV": -4.4, "upper_mark_eV": -1.4}, "Se 4p": {"electrons_per_atom": 4.6, "centre_eV": -3.23, "lower_mark_eV": -5.7, "upper_mark_eV": -0.8}, "F 2p": {"electrons_per_atom": 5.7, "centre_eV": -5.43, "lower_mark_eV": -7.0, "upper_mark_eV": -2.6}}, "states_at_the_fermi_level_per_eV_per_atom": 0.14, "mean_states_per_eV_per_atom_in_ranges_from_the_fermi_level": {"−1.5 to 0 eV": 0.58, "−0.3 to 0 eV": 0.3, "0 to 0.3 eV": 0.3, "0 to 1.5 eV": 0.29}, "shares_at_the_fermi_level_percent": {"Se 4p": 49, "Cu 3d": 39, "F 2p": 6, "the rest": 6}, "states_at_the_fermi_level_per_eV_per_atom_of_its_element": {"Cu 3d": 0.12, "Se 4p": 0.23, "F 2p": 0.03}}, "structure": {"cell": {"a": 5.336, "b": 8.298, "c": 6.243, "beta": 120.39}, "sites": [["Cu", "2a", 0, 0, 0], ["Cu", "4e", 0.3269, 0.0784, 0.688], ["Se", "4e", 0.4179, 0.1611, 0.0814], ["F", "4e", 0.1304, 0.5095, 0.8533]], "relaxed_in": "r²SCAN", "starting_structure": "a calculated one from the Alexandria database"}, "ground_state": {"method": "r²SCAN", "program": "our DFT code", "energy_above_hull_meV_per_atom": 115, "magnetic_order": "antiferromagnetic"}, "notes_on_the_results": {"notes": ["Within 1.5 eV of the Fermi level the density of states, per eV and atom and averaged over about 0.1 eV, is highest (1.13) at the lower end of that range. Within 1.5 eV of the Fermi level it is lowest (0.000) at the upper end of that range.", "The remaining notes are on the crystal's structure and ground state.", "The ground state's bands, in r²SCAN, touch or overlap only slightly, and that functional can close a real gap."]}, "run_times": {"this_property": ["Our DFT code, r²SCAN single point with density of states (28 atoms, 120 k-points, 616-point k-mesh for the density of states, spin-polarised): 3.2 min on 16 vCPUs (AMD EPYC)."]}}